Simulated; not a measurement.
{"formula": "YScO2Se", "space_group": "P2_1/m", "property": "point defect", "of": {"defect": "N on O's site", "site": ["O", "2e", 0.9691, 0.25, 0.1038]}, "method": {"name": "HSE06 supercell at one k-point, with the atoms held where r²SCAN left them after a search in PBEsol, and corrected for its size", "program": "VASP 6.6.1, with our DFT code for the band gap and the permittivities, and pydefect 0.10.1 for the correction"}, "notes": ["Only the nearest neighbours are listed, so longer bonds may be left out.", "The remaining notes are on the crystal's structure and ground state.", "The gap in r²SCAN is typically 20 to 30% too narrow, by our tests."], "caution": "Some of these results are doubtful; see the notes after them.", "values": {"host_band_gap_eV": 3.25, "stable_charges": [1, -1], "transition_levels": [{"charges": "+1/-1", "above_valence_band_eV": 0.54, "below_conduction_band_eV": 2.71}]}, "structure": {"cell": {"a": 6.378, "b": 3.935, "c": 7.322, "beta": 110.66}, "sites": [["Y", "2e", 0.1879, 0.25, 0.4343], ["Sc", "2e", 0.1562, 0.25, 0.9269], ["O", "2e", 0.9691, 0.25, 0.1038], ["O", "2e", 0.9861, 0.25, 0.6333], ["Se", "2e", 0.5328, 0.25, 0.2551]], "relaxed_in": "r²SCAN", "starting_structure": "a calculated one from the Alexandria database"}, "ground_state": {"method": "r²SCAN", "program": "our DFT code", "energy_above_hull_meV_per_atom": 5, "magnetic_order": "none"}, "notes_on_the_results": {"notes": ["Charges from +1 to −1 were calculated, in a supercell of 60 atoms whose images lie 10.1 Å apart. There, at one mean-value k-point, away from Γ, VASP relaxed ten defect structures with PBEsol, and then, with r²SCAN, the best at each charge that the defect held. A relaxation stops, often at its first step in the second functional, once it is predicted to gain under 4 meV more in the first or 8 meV in the second, and that gain is counted. One that runs out of steps may have up to 50 meV left. The size correction (after Kumagai and Oba) uses a static permittivity of 11 to 21 by axis. Of two sites it is on the one that is lowest at a charge of −1, by 0.18 eV in PBEsol. Its other charges were started only there, and on another site its levels may differ.", "VASP then ran HSE06 on three of the defect's structures and on the perfect cell, with the atoms held. Those are the states that were stable in r²SCAN or might become so, and the hybrid hasn't tested any other charge. The valence-band top is the perfect cell's highest level, moved by r²SCAN's step from its k-point to the true top, and the gap of 3.2 eV is HSE06's by our DFT code.", "As the Fermi level rises through the gap, the defect's charge goes from +1 to −1. (+1/−1) lies 0.54 eV above the valence-band top and 2.71 eV below the conduction-band bottom. It takes more than one electron at once (negative U), and there the charge 0 lies 0.43 eV higher.", "Counting from the valence-band top, the study from r²SCAN's energies, in the same gap, has (+1/−1) at 0.43 eV.", "At a charge of −1, it has 3 Sc at 2.02 to 2.04 Å and 1 Y at 2.27 Å, where O had 3 Sc at 2.05 to 2.11 Å and 1 Y at 2.33 Å. At a charge of +1, it has 1 Se at 1.93 Å and 3 Sc at 2.15 to 2.22 Å, where O had 3 Sc at 2.05 to 2.11 Å and 1 Y at 2.33 Å (of which 1 Y is now 2.58 Å away), and lies 0.6 Å off the site, and one Se atom has moved 0.8 Å towards the defect's site.", "HSE06 often makes so wide a gap too narrow, by a few tenths of an eV or, in the widest, by over 2 eV, so levels may lie further from one edge or both than is given, and one just inside the true gap may be missed."], "on_the_method": {"known_error": "Only two deep acceptors' levels were checked, which were 0.06 and 0.13 eV deeper than measured."}}, "run_times": {"this_property": ["Our DFT code, r²SCAN single point (10 atoms, 54 k-points): 9 s on 4 vCPUs (AMD EPYC).", "Our DFT code, HSE06 single point with band energies (10 atoms, 54 k-points, bands at 3 k-points): 46 s on 16 vCPUs (AMD EPYC).", "Our DFT code, r²SCAN single point with band energies (10 atoms, 120 k-points, bands at 4 k-points): 12 s on 4 vCPUs (AMD EPYC).", "Our DFT code, r²SCAN DFPT Γ-point phonons, permittivity and Born charges with their ground state (10 atoms, 54 k-points, further k-points of its own for the field's response): 26 s on 16 vCPUs (AMD EPYC).", "pydefect, finite-size charge corrections, 14 runs: 2 to 4 s each on 4 vCPUs, summing to 34 s.", "Its runs, timed or not, include those on the perfect crystal, and the semilocal search for the defect's structures."]}}